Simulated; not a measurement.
{"formula": "Na2CaPuSe4", "space_group": "P2/m", "property": "altermagnetism and spin splitting", "method": {"name": "r²SCAN+rVV10", "program": "dft", "known_error": "Its classing of a given order agreed with a second analysis for all 137 antiferromagnets in our tests, so it is as sure as the calculated order and structure."}, "notes": ["These values belong to the calculated collinear order, which may well not be the real one, and another order would have others.", "The values leave out spin–orbit coupling.", "The remaining notes are on the crystal's structure and ground state.", "A partly filled 5f shell has several states in r²SCAN, and a calculation can end in one that is up to 0.1 eV per atom above the lowest, with another gap and another ranking of the magnetic orders.", "The moments on plutonium are the spins alone, without the orbital moment, which opposes the spin and is usually as large or larger. The real moments on plutonium, and their order, may be quite different, or they may vanish. With five 5f electrons plutonium's real moment is about 1 μB at most, and with six it is zero, so a larger spin here doesn't mean a larger real moment.", "r²SCAN puts the filled 5f levels of plutonium too high and the empty ones too low, so the real gap may be much wider than r²SCAN's.", "r²SCAN+rVV10 can choose the wrong magnetic order, or give one to a crystal that really has none."], "values": {"is_altermagnet": false, "largest_spin_moment_within_a_sphere_μB": 4.21}, "structure": {"cell": {"a": 7.179, "b": 4.196, "c": 7.215, "beta": 109.13}, "sites": [["Na", "1a", 0, 0, 0], ["Na", "1e", 0.5, 0.5, 0], ["Ca", "1f", 0, 0.5, 0.5], ["Pu", "1g", 0.5, 0, 0.5], ["Se", "2m", 0.2575, 0, 0.7337], ["Se", "2n", 0.2657, 0.5, 0.2678]], "relaxed_in": "r²SCAN+rVV10", "starting_structure": "a calculated one from the Alexandria database"}, "ground_state": {"method": "r²SCAN+rVV10", "program": "dft", "energy_above_hull_meV_per_atom": 12, "magnetic_order": "antiferromagnetic"}, "notes_on_the_results": {"notes": ["In the calculated order, spins are opposed in all of the Pu–Pu pairs at 4.20 Å. The real crystal's pattern can be another.", "It isn't an altermagnet, since a translation takes one spin's atoms to the other's, which makes the two spins' bands the same at every k-point. None of the orders that were searched is one."]}}